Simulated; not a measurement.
{"step": "Ta(NH)Br5* → Ta(NH)Br4* + Br*", "face": "ε-TaN(10-11)", "about": "Part of a network of reactions for the thermal atomic layer deposition of TaN on itself. The slab was cut from the crystal at rev-vdW-DF2's lattice (a = 5.210, c = 2.913 Å), and is 9.2 Å thick, with its lowest 58% of atoms held and N outermost. In rev-vdW-DF2 it had the lowest surface energy of 12 endings with the film's own formula, of 4 low-index faces that aren't polar, each in its smallest cell. In rev-vdW-DF2's tests of this slab with Cl, CO and an adatom, a finer k-mesh than the energies' moved an energy of adsorption by up to 0.02 eV (0.7%), a wider cell (where the site was the same) by 0.006 eV (0.3%), and more held layers by 0.03 eV (1.1%), where the percentages are of those energies' mean size. Vibrations are taken on a rigid slab, so by the reduced mass the stretch of a bond to one of its N, other than H's, can be a quarter or more too low. The film is taken to be this form of the crystal, though it may grow in another, or be amorphous.", "method": "Plane-wave PAW DFT in our DFT code. rev-vdW-DF2 made the structures and vibrations, from starts that learned potentials proposed, and r²SCAN+rVV10, optB88-vdW and RPBE are single points on those structures. optB88-vdW is close kin to rev-vdW-DF2, so their agreement shows little, and RPBE has no dispersion, so it binds large fragments too weakly. A star marks what is adsorbed. Each fragment is alone in its cell on a clean face, where a film that grows is crowded and rough. Energies are electronic, with no zero-point energy unless they say so. The slab is Ta48N48, with its lowest 56 atoms held, in a cell of 1.12 nm² by 27.5 Å, with a dipole correction. Its k-mesh is 2×2 shifted for structures and 3×3 shifted for energies, which are extrapolated from a Gaussian smearing of 0.2 eV. Each energy had a search for lower electronic states. rev-vdW-DF2's also tested for a magnet, and the other methods have spin only where it found one. Wavenumbers are with the slab held still, so by the reduced mass the stretch of a bond to one of its atoms is too low, by up to about half where that atom is much the lighter. Reactants and products are each at their lowest found, and apart, from runs that aren't among those timed here. Atoms count as bonded within 1.22 times the sum of their covalent radii plus 0.1 Å, and hollows of different stacking aren't told apart.", "search": "The learned potential PET-MAD began 18 scans and 40 guesses with the bonds half made, and refined the lowest, which it also tried at 24 other places. Another learned potential climbed from 32 copies of the lowest tops. DFT tried 4 of the lowest paths, and a lower one may exist. Moves between sites and conformers are taken to be faster than the step. One calculator jumped between all these structures, which is the likely cause of any warning on its trajectory's energy.", "known_errors": ["Against 15 barriers of small molecules on Ru, Rh, Ir and NiAl, derived from measurements (three are those of functionals that match molecular beams, one of them RPBE), the mean absolute error was 0.41 eV (46% of the mean size) in rev-vdW-DF2, 0.50 (55%) in r²SCAN+rVV10, 0.35 (39%) in optB88-vdW and 0.16 (18%) in RPBE. On average rev-vdW-DF2 put the 7 from the gas 0.56 eV (77%) too low, the 5 splittings on the surface 0.29 eV (31%) too low and the 3 recombinations 0.28 eV (22%) too high. In rev-vdW-DF2, 29 differences between them of over 0.2 eV (0.87 on average) were 58% off, and 86% had the right sign. So rev-vdW-DF2 missed our pass mark (0.2 eV and 25%, with differences under 50% off and 85% right in sign). RPBE met it. Trends between faces are barely tested. No measured case had a halogen, a precursor or a large ligand, or was on Mo or a silicide.", "In all 26 whole reactions that were checked against tabulated enthalpies (of metal halides, carbonyls and RuO₄), all four methods put the way from the gaseous precursor to the film too far uphill, by a mean 1.6 to 1.9 eV a molecule (47% to 57% of the mean size). Their spread doesn't show this error, and how it's shared among the steps is unknown.", "A random 162 steps were searched again on PET-MAD alone, about three times as hard and from another seed. In rev-vdW-DF2 its top was over 0.1 eV lower (about 14% of a typical barrier) in 24, and that much higher in 11. Only 10 of the lower ones were converged saddles that lead to the products, and those were at most 0.5 eV lower.", "As a test of the program alone, VASP made r²SCAN+rVV10 single points on the same structures for 1099 steps of smaller fragments without spin. Its barriers differed from our DFT code's by a mean 0.004 eV (0.6% of their mean size), and by at most 0.03."], "outcome": "The top is a saddle that was converged on DFT's forces, with a negative curvature along its mode. DFT relaxations from its two sides gave the structures before and after it. Those could stop at 0.05 eV/Å, so either may be a shelf and no true minimum.", "top_above_the_reactants_eV": {"rev-vdW-DF2": 0.02, "r²SCAN+rVV10": 0.02, "optB88-vdW": 0.02, "RPBE": 0.0, "range": "0.02 eV, of values near zero (0.00 eV without RPBE)"}, "reaction_energy_eV": {"rev-vdW-DF2": -2.84, "r²SCAN+rVV10": -3.06, "optB88-vdW": -2.86, "RPBE": -2.76, "range": "0.30 eV, 10% of their mean size (0.22 eV without RPBE)", "signs": "agree"}, "rates": {"about": "By transition-state theory, at kT/h over the highest in free energy of the top and the two sides, with no tunnelling, diffusion or count of equivalent paths. Where two fragments meet, a constant is per site, and is to be multiplied by both coverages. The adsorbate's atoms vibrate harmonically on a rigid slab, with imaginary modes and those under 50 cm⁻¹ raised to that, which understates the entropy of what is loosely bound.", "°C": [200, 300, 400], "forward": {"rev-vdW-DF2_zero_point_change_to_the_top_eV": 0.0, "rev-vdW-DF2_prefactor_over_the_top_at_300_°C_per_s": "1.8e+12", "log10_rate_constant_per_s": {"rev-vdW-DF2": [12.0, 12.1, 12.1], "r²SCAN+rVV10": [12.0, 12.1, 12.1], "optB88-vdW": [12.1, 12.1, 12.2], "RPBE": [12.3, 12.3, 12.3], "range": [0.3, 0.2, 0.2], "range_without_RPBE": [0.1, 0.0, 0.1]}}, "backward": {"rev-vdW-DF2_zero_point_change_to_the_top_eV": 0.04, "rev-vdW-DF2_prefactor_over_the_top_at_300_°C_per_s": "3.7e+11", "log10_rate_constant_per_s": {"rev-vdW-DF2": [-19.3, -13.9, -10.2], "r²SCAN+rVV10": [-21.7, -15.9, -11.8], "optB88-vdW": [-19.5, -14.1, -10.3], "RPBE": [-18.2, -13.0, -9.4], "range": [3.5, 2.9, 2.4], "range_without_RPBE": [2.4, 2.0, 1.6]}}}, "in_rev-vdW-DF2": {"apart": {"Ta(NH)Br5*": "Ta to 4 Ta; Br to 1 Ta (×3); N to 2 Ta", "Ta(NH)Br4*": "Ta to 1 N and 2 Ta; Br to 1 Ta (×2); Br to 2 Ta; N to 2 Ta", "Br*": "Br to 2 Ta"}, "along_the_path": {"before": {"eV_against_the_top_on_the_structures_mesh": -0.03, "parting_Ta1–Br6_Å": 2.83, "bonded": "Ta to 4 Ta; Br to 1 Ta (×3); N to 2 Ta"}, "top": {"eV_against_the_top_on_the_structures_mesh": 0.0, "parting_Ta1–Br6_Å": 3.17, "bonded": "Ta to 3 Ta; Br to 1 Ta (×3); N to 2 Ta"}, "after": {"eV_against_the_top_on_the_structures_mesh": -0.69, "parting_Ta1–Br6_Å": 4.62, "bonded": "Ta to 2 Ta; Br to 1 Ta (×2); Br to 2 Ta; N to 2 Ta"}}, "at_the_top": {"bonds_to_the_slab_Å": {"Ta1–Ta(s)": [3.27, 3.47, 3.54], "Br2–Ta(s)": [2.73], "Br5–Ta(s)": [2.69], "Br6–Ta(s)": [2.52], "N7–Ta(s)": [2.11, 2.14]}, "own_bonds_Å": {"Ta1–Br2": 2.57, "Ta1–Br3": 2.55, "Ta1–Br4": 2.54, "Ta1–Br5": 2.65, "Ta1–Br6": 3.17, "Ta1–N7": 2.06, "N7–H8": 1.03}, "bader_charge_e": -1.64, "bader_charges_e": {"Ta1": 1.85, "Br2": -0.48, "Br3": -0.49, "Br4": -0.47, "Br5": -0.48, "Br6": -0.52, "N7": -1.42, "H8": 0.36}, "work_function_eV": {"clean": 4.28, "with_it": 5.42}, "d_band_centre_of_the_bonded_atoms_when_clean_eV": 0.9, "largest_move_of_a_slab_atom_Å": 0.21, "wavenumbers_cm-1": "50i 31 36 52 62 71 75 86 98 119 124 140 154 167 178 186 203 218 482 491 606 763 1015 3277", "structure_Å": "Ta1 0.00 0.00 1.98; Br2 -2.42 -0.87 1.89; Br3 2.30 -0.62 2.89; Br4 -0.59 0.09 4.45; Br5 -0.64 2.56 2.14; Br6 -0.01 -3.17 2.01; N7 1.23 0.91 0.60; H8 2.09 1.19 1.09; Ta(s) 1.55 -0.15 -1.19; Ta(s) -1.88 -0.14 -0.68; Ta(s) 0.22 2.50 -0.42; Ta(s) 0.31 -2.73 -0.46"}}, "run_times": ["a search for a fragment's poses with the learned potential PET-MAD (104 atoms): 998 s on 16 vCPUs (AMD EPYC).", "a search for a step's saddles with the learned potential PET-MAD (104 atoms): 1,351 s on 16 vCPUs (AMD EPYC).", "rev-vdW-DF2 search for a saddle and its ends in our DFT code, with the learned potential PET-MAD choosing the steps, 2 runs (104 atoms): 1,036 to 1,101 s each on 16 vCPUs (AMD EPYC, Intel Xeon).", "rev-vdW-DF2 relaxation of a slab in our DFT code (96 atoms): 72 s on 16 vCPUs (AMD EPYC).", "rev-vdW-DF2 single point on a slab in our DFT code, with a search for lower electronic states, 3 runs (96 to 104 atoms): 88 to 674 s each on 16 vCPUs (AMD EPYC, Intel Xeon).", "r²SCAN+rVV10 single point on a slab in our DFT code, with a search for lower electronic states, 2 runs (96 to 104 atoms): 280 to 561 s each on 16 vCPUs (AMD EPYC, Intel Xeon).", "optB88-vdW single point on a slab in our DFT code, with a search for lower electronic states, 2 runs (96 to 104 atoms): 127 to 382 s each on 16 vCPUs (Intel Xeon).", "RPBE single point on a slab in our DFT code, with a search for lower electronic states, 2 runs (96 to 104 atoms): 103 to 182 s each on 16 vCPUs (Intel Xeon).", "searches for saddles and their ends with a learned potential, and not DFT (104 atoms): 50 s on one shared H100.", "rev-vdW-DF2 force constants of an adsorbate by finite differences in our DFT code, 2 runs (104 atoms): 682 to 713 s each on 16 vCPUs (AMD EPYC, Intel Xeon)."]}